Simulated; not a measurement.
{"material": "A monolayer of SnS, of SnS's type, at −4% biaxial strain", "series": ["A monolayer of SnS: the biaxial strain changes"], "method": "Plane-wave PAW DFT in VASP, with static nuclei and a dipole correction, for a free-standing layer. It's relaxed in r²SCAN+rVV10 at 500 eV and 10×10 k-points, and everything is relaxed again in each of r²SCAN, PBEsol and LDA. The strain is from each method's own relaxed lattice (positive is tensile), and is held. No larger cell was tried, so an antipolar or other form could lie lower. HSE06 gives single points on the r²SCAN+rVV10 structures, at 350 eV and 8×8 k-points. Levels are generalised Kohn–Sham ones, on the mesh and the lines of symmetry, or for HSE06 on its mesh and at the main method's edges and valleys. Spin–orbit coupling is left out unless it's named, and starts with spin were tried in r²SCAN+rVV10. The layer's type of structure is assumed, and it may never have been made in that form. The polar form is tested by shaking it and relaxing it again without symmetry, in one cell. A reversal is the same in every cell, on the polar form's lattice. Its path is a climbing-image elastic band without symmetry, by way of the lowest of several forms that lie midway between the polarities. Any other of those that lies under that band's top gets a band too, and the lowest top, to within 1%, is the barrier. It's tested for a lower way beside it, by its curvatures or, if it's a midway form, by a shake. HSE06's barrier is only the highest of its energies at the summits and wells of r²SCAN+rVV10's path, and not its own saddle's. Real layers switch by nuclei and moving walls, so the barrier gives no coercive field or Curie temperature. The FFT grids are set by hand, so that compared runs share them, and VASP warns wherever one is under its accurate size.", "definitions": "The layer has two puckered planes, in a rectangular cell of 4 atoms. Its polar shift is the metals' along x (armchair), against the chalcogens that they face across the layer. The polarisation is the dipole per area, from Berry phases on the straight way from no shift, and the effective charge is a metal's share of that dipole over the shift. The barrier is the top of the path over the polar form, with that form's lattice held.", "known_errors": ["Against measurements, r²SCAN+rVV10's mean absolute error, as a share of their mean, is 0.4% for lattice constants (16 values; 8% in changes between like cases, with 15 of 16 the right way; mark met); 21% for polar displacements in the types of NbOI₂ and CuInP₂S₆ (8 values, mostly too low; 33% in changes between like cases, with 5 of 5 the right way; mark missed); 5% for the metals' pairing in NbOI₂'s type (3 values, mostly too high; 16% in changes between like cases, with 3 of 3 the right way; mark met); and it's right on whether one cell is polar, antipolar or centred for 17 of 17 compounds (mark met). The marks are our own, and were set beforehand. Nearly all those measurements are of bulk crystals, and some at room temperature. They don't include the lattices of SnS, SnSe, GeS or GeSe, on which the methods differ far more.", "Polarisations and barriers weren't checked against measurements. In an early sample of these monolayers, r²SCAN+rVV10's barriers differ from the RPA's by 4.6% (4 cases, mostly above, and 8% at worst). A barrier depends steeply on the lattice. Repeats with other shakes and four times the search found no lower form, and moved the relaxed barriers by up to 0.2 meV a cell in SnS, GeSe and In₂Se₃, and 2.5 meV (0.9%) in CuInP₂S₆.", "In an early sample, Quantum ESPRESSO differs from VASP by 0.1% (2 cases, mostly below, and 0.8% at worst) in the polarisation, and 3.0% (2 cases, and 47% at worst) in the barrier. Each such percentage is the sum of the differences' sizes over the sum of the values'. A later case can differ by more than the sample's worst.", "Band edges and gaps weren't checked against measurements. These methods' gaps, HSE06's included, are usually under a free layer's quasiparticle gap."], "doubts": ["Some of these results are doubtful; see the notes after them."], "verdict": {"r²SCAN+rVV10": "The polar form is a local minimum.", "r²SCAN": "The polar form is a local minimum.", "PBEsol": "It has no polar well of 0.1 meV a cell or more.", "LDA": "It has no polar well of 0.1 meV a cell or more.", "methods_agree_on_whether_it_has_a_stable_polar_form": "no"}, "form_relaxed_from_a_polar_start": {"r²SCAN+rVV10": {"lattice_A": [4.162, 3.806], "thickness_A": 3.14, "polar_shift_A": 0.307}, "r²SCAN": {"lattice_A": [4.305, 3.789], "thickness_A": 3.08, "polar_shift_A": 0.394}, "PBEsol": {"lattice_A": [3.924, 3.883], "thickness_A": 3.16, "polar_shift_A": 0.0}, "LDA": {"lattice_A": [3.867, 3.841], "thickness_A": 3.19, "polar_shift_A": -0.001}, "r²SCAN+rVV10_bonds_A": ["Sn: 1 S at 2.58, 2 S at 2.66, 2 S at 3.11"], "tension_along_x_and_y_N_per_m": {"r²SCAN+rVV10": [-1.25, -2.51], "r²SCAN": [-1.32, -2.61], "PBEsol": [-1.53, -1.82], "LDA": [-1.53, -1.73]}, "polarisation_pC_per_m": {"r²SCAN+rVV10": 289.0, "r²SCAN": 354.0, "HSE06": 290.0}, "effective_charge_e": {"r²SCAN+rVV10": 4.7, "r²SCAN": 4.6, "HSE06": 4.7}, "gap_eV": {"r²SCAN+rVV10": 1.491, "r²SCAN": 1.584, "PBEsol": 1.148, "PBEsol with spin–orbit coupling": 1.142, "LDA": 1.124, "HSE06": 1.866}, "valence_and_conduction_edges_against_the_vacuum_above_eV": {"r²SCAN+rVV10": [-4.703, -3.212], "r²SCAN": [-4.754, -3.17], "PBEsol": [-4.416, -3.269], "PBEsol with spin–orbit coupling": [-4.421, -3.279], "LDA": [-4.601, -3.477], "HSE06": [-4.824, -2.958]}, "their_places": {"r²SCAN+rVV10": ["0.74 of the way from Γ to X", "Γ"], "PBEsol with spin–orbit coupling": ["0.71 of the way from Γ to X", "Γ"], "HSE06": ["0.74 of the way from Γ to X", "Γ"]}}, "other_forms'_energies_on_that_lattice_meV_per_cell": {"with no polar shift": {"r²SCAN+rVV10": 41.89, "r²SCAN": 107.03, "PBEsol": 0.0, "LDA": 0.0, "HSE06": 43.82}, "with the shift turned along y": {"r²SCAN+rVV10": "relaxes to no shift", "r²SCAN": "relaxes to no shift"}, "with the cell's two metals shifted opposite ways": {"r²SCAN+rVV10": 33.51, "r²SCAN": 62.16, "PBEsol": "relaxes to no shift", "LDA": "relaxes to no shift"}, "relaxed from a start with the two planes slid opposite ways, and the metals close together between the chalcogens": {"r²SCAN+rVV10": 518.54, "r²SCAN": 438.05, "PBEsol": 519.68, "LDA": 577.46}}, "reversal_with_the_lattice_held": {"barrier_meV_per_cell": {"r²SCAN+rVV10": 35.96, "r²SCAN": 83.56, "HSE06": 36.6}, "methods_agree_that_the_top_is_above_the_polar_form": "yes", "route": {"r²SCAN+rVV10": "By the form with the cell's two metals shifted opposite ways, with a top on each side of that.", "r²SCAN": "By the form with the cell's two metals shifted opposite ways, with a top on each side of that."}, "r²SCAN+rVV10_path": {"note": "The second half is the first one's image.", "distance_over_all_atoms_A": [0.0, 0.09, 0.22, 0.33, 0.39, 0.47], "energy_meV_per_cell": [0.0, 6.5, 28.3, 36.0, 35.2, 33.5], "polar_shift_A": [0.31, 0.25, 0.16, 0.07, 0.03, 0.0], "bonds_at_the_top_A": ["Sn: 1 S at 2.56, 1 S at 2.81, 1 S at 2.82, 1 S at 2.92, 1 S at 2.93", "Sn: 1 S at 2.57, 2 S at 2.72, 2 S at 3.03"], "largest_force_left_at_the_top_eV_per_A": 0.005}}, "r²SCAN+rVV10_structure_relaxed_from_a_polar_start": {"cell_A": [[4.1624, 0.0, 0.0], [0.0, 3.8061, 0.0], [0.0, 0.0, 17.0]], "fractional_positions": {"Sn": "0.0823 0.0000 0.5922; 0.5823 0.5000 0.4078", "S": "0.5086 0.5000 0.5586; 0.0086 0.0000 0.4414"}}, "notes_on_the_results": {"doubts": ["In PBEsol and LDA the form with slid planes has little or no gap, so its energy depends more on the k-mesh."]}, "run_times": ["r²SCAN+rVV10 relaxation in VASP, 3 runs (4 atoms): 424 to 1,069 s each on 16 vCPUs (AMD EPYC, Intel Xeon).", "r²SCAN+rVV10 relaxation in VASP, 6 runs (4 atoms): 267 to 1,038 s each on 8 vCPUs (AMD EPYC).", "r²SCAN+rVV10 single point and bands in VASP (4 atoms): 187 s on 16 vCPUs (AMD EPYC).", "r²SCAN+rVV10 elastic band in VASP (4 atoms): 767 s on 32 vCPUs (AMD EPYC).", "r²SCAN+rVV10 Berry phases in VASP (4 atoms): 376 s on 16 vCPUs (AMD EPYC).", "r²SCAN relaxation in VASP, 6 runs (4 atoms): 277 to 607 s each on 8 vCPUs (AMD EPYC, Intel Xeon).", "r²SCAN single point and bands in VASP (4 atoms): 121 s on 16 vCPUs (AMD EPYC).", "r²SCAN relaxation in VASP, 2 runs (4 atoms): 435 to 531 s each on 16 vCPUs (AMD EPYC, Intel Xeon).", "r²SCAN elastic band in VASP (4 atoms): 732 s on 32 vCPUs (AMD EPYC).", "r²SCAN Berry phases in VASP (4 atoms): 344 s on 16 vCPUs (AMD EPYC).", "PBEsol relaxation in VASP, 6 runs (4 atoms): 34 to 409 s each on 8 vCPUs (AMD EPYC).", "PBEsol single point and bands in VASP (4 atoms): 65 s on 16 vCPUs (Intel Xeon).", "PBEsol single point and bands with spin–orbit coupling in VASP (4 atoms): 167 s on 32 vCPUs (AMD EPYC).", "LDA relaxation in VASP, 6 runs (4 atoms): 54 to 416 s each on 8 vCPUs (AMD EPYC, Intel Xeon).", "LDA single point and bands in VASP (4 atoms): 83 s on 16 vCPUs (AMD EPYC).", "HSE06 single point in VASP, 4 runs (4 atoms): 441 to 943 s each on 32 vCPUs (AMD EPYC, Intel Xeon).", "r²SCAN+rVV10 single points with spin in VASP (4 atoms): 423 s on 16 vCPUs (Intel Xeon).", "r²SCAN+rVV10 single points with spin in VASP (4 atoms): 570 s on 8 vCPUs (AMD EPYC).", "HSE06 Berry phases in VASP (4 atoms): 933 s on 16 vCPUs (AMD EPYC)."]}